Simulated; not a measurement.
{"formula": "Cu6Zn6Sn", "space_group": "Immm", "property": "optical response and colour of a metal", "method": {"name": "r²SCAN", "program": "dft", "known_error": "In our tests on 21 metals, its reflectance near 633 nm missed the measured one by 4 percentage points in the median, but by 19 to 28 in copper, TiN and AuAl₂, and in an earlier test by 38 in VN."}, "notes": ["The spectrum is that of independent particles, without local fields or spin–orbit coupling. The free electrons' damping isn't calculated, but taken as 0.1 eV. The transitions between bands are smeared by 0.1 eV, and their lifetimes, which would smooth peaks and dips, are left out.", "A reflectance is a flat surface's at normal incidence, and the colour is that of its mirror reflection in daylight. They and ε are means over polarisations. The film is free-standing and has that mean ε, and the sunlight is AM1.5G. The sphere is far smaller than the wavelength, and a value for a range is a mean over photon energy.", "r²SCAN puts the filled d bands of Cu too high, so any transitions from them begin too low, in a true metal by some tenths of an eV.", "The lowest plasmon is taken as the first energy at which ε₁ rises through zero with an ε₂ under 2, or under 5 if that zero is sharp. The strongest peak of energy loss can lie far higher. Over 8 eV ε₁ often grazes zero, so the plasmon can be many eV wide, and another zero could have counted. Its energy hasn't been tested against measurement.", "The remaining notes are on the crystal's structure and ground state.", "r²SCAN puts grey tin, the reference for Sn, about 0.1 eV per atom too far below white tin, the metal (against the real difference in Mehl et al., arXiv:2010.07168). So a metal's formation energy can be about 0.1 eV too high for each Sn atom, as our fit to measured intermetallics also finds, with a wide scatter. That changes its energy above the hull only where elemental Sn is a competing phase."], "values": {"unscreened_plasma_energy_of_free_electrons_eV": 5.22, "least_unscreened_plasma_energy_over_polarisations_eV": 5.01, "polarisation_of_plasmon_and_onset": "none, as they are those of the mean ε", "lowest_plasmon_eV": 13.15, "interband_onset_eV": null, "reflectance_percent": {"450 nm": 73, "550 nm": 77, "633 nm": 80, "650 nm": 81}, "permittivity_at_633_nm": {"ε1": -27, "ε2": 22}, "interband_ε2": {"0.5 eV": 120, "0.75 eV": 105, "1 eV": 83, "1.25 eV": 74, "1.5 eV": 50, "2 eV": 21, "3 eV": 10, "5 eV": 4.9}, "plasmonic_quality_−ε1/ε2_at_633_nm": 1.2, "colour_CIELAB": {"L*": 90, "a*": 1, "b*": 3, "C*": 3}, "sunlight_absorbed_by_an_opaque_piece_percent": 22, "daylight_through_a_10_nm_film_percent": 17, "width_of_hyperbolic_range_eV": 0.0, "absorption_of_a_small_sphere_in_water_um2_per_um3": {"400 to 700 nm": 10, "700 to 1350 nm": 1.8}, "mean_interband_ε2_from_800_to_2500_nm": 86}, "structure": {"cell": {"a": 4.92, "b": 8.452, "c": 8.627}, "sites": [["Cu", "4g", 0, 0.2317, 0], ["Cu", "8k", 0.25, 0.25, 0.25], ["Zn", "4h", 0, 0.1556, 0.5], ["Zn", "4i", 0, 0, 0.2058], ["Zn", "4j", 0.5, 0, 0.3512], ["Sn", "2b", 0, 0.5, 0.5]], "relaxed_in": "r²SCAN", "starting_structure": "a calculated one from the Alexandria database"}, "ground_state": {"method": "r²SCAN", "program": "dft", "energy_above_hull_meV_per_atom": 77, "magnetic_order": "none"}, "notes_on_the_results": {"notes": ["The free electrons' plasma energy is 5.22 eV (5.0 along a, 5.3 along b and 5.4 along c). With the transitions between bands, the lowest plasmon lies at 13.15 eV, where the mean ε₁ rises through zero and ε₂, with the free electrons' part, is 0.96.", "The mean ε₂ of the transitions between bands is already over 1 at 0.3 eV, the lowest energy that is looked at, so no onset is given. A clear window, in which it stays under 1 just above the plasmon, is looked for only where the plasmon lies under 5 eV.", "The absorption of a small sphere of it in water has no strong, clear peak between 0.5 and 5 eV, but rises to 99 μm² per μm³ by 5 eV. The sphere's plasmon needs ε₁ near −3.5 and a small ε₂."]}, "run_times": {"this_property": ["r²SCAN single point with independent-particle optics (13 atoms, 375 k-points, 157 bands, k·p interpolation between the k-points): 1.9 min on 4 vCPUs (AMD EPYC)."]}}